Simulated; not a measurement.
{"formula": "CaB3O3(OH)5·4H2O", "space_group": "P2_1/c", "property": "relaxed structure and ground state", "method": {"name": "LAK", "program": "VASP 6.6.1", "in_general": "The crystal is relaxed with density functional theory in VASP, a plane-wave PAW code, using LAK, a meta-GGA functional, with spin. DFT starts from a learned potential's guess (PET-MAD or PET-OMat) where that lies near the starting structure, and from the starting structure too where the guess goes far. A few collinear magnetic orders are tried wherever a moment survives, and the relaxation keeps the starting symmetry unless such an order lowers it. All this is at 0 K, for perfectly ordered crystals, without zero-point energy, spin–orbit coupling, a Hubbard U or long-range dispersion forces. VASP gives the energies, forces and stresses, and our own optimiser moves the atoms and the cell, with the stress corrected for the finite cutoff."}, "structure": {"cell": {"a": 8.288, "b": 12.089, "c": 10.56, "beta": 114.16}, "sites": [["Ca", "4e", 0.1639, 0.1285, 0.0352], ["H", "4e", 0.0267, 0.706, 0.7814], ["H", "4e", 0.1765, 0.7371, 0.0144], ["H", "4e", 0.2255, -0.0288, 0.4494], ["H", "4e", 0.1675, 0.1225, 0.5762], ["H", "4e", 0.3053, 0.0932, 0.3244], ["H", "4e", 0.3242, 0.6049, 0.6388], ["H", "4e", 0.3418, 0.6146, 0.8359], ["H", "4e", 0.3541, 0.1643, 0.5923], ["H", "4e", 0.2908, 0.1184, 0.8294], ["H", "4e", 0.3648, 0.7408, 0.8231], ["H", "4e", 0.3597, 0.2182, 0.3321], ["H", "4e", 0.4176, 0.6223, 0.1639], ["H", "4e", 0.5149, 0.6078, 0.5611], ["B", "4e", 0.0208, 0.537, 0.7565], ["B", "4e", 0.1735, 0.6077, 0.426], ["B", "4e", 0.2158, 0.5706, 0.2097], ["O", "4e", -0.0046, 0.6522, 0.707], ["O", "4e", 0.025, 0.5303, 0.3686], ["O", "4e", 0.0969, 0.0137, 0.6713], ["O", "4e", 0.0952, 0.7111, 0.4497], ["O", "4e", 0.206, 0.5164, 0.8533], ["O", "4e", 0.2271, 0.1802, 0.5473], ["O", "4e", 0.2606, 0.6277, 0.3304], ["O", "4e", 0.2953, 0.5952, 0.1201], ["O", "4e", 0.3073, 0.5605, 0.5573], ["O", "4e", 0.356, 0.1495, 0.2823], ["O", "4e", 0.3727, 0.1464, 0.9186], ["O", "4e", 0.4147, 0.6695, 0.8137]], "relaxed_in": "LAK", "starting_structure": "one from the Crystallography Open Database (Clark, Acta Crystallographica, 1959, doi:10.1107/S0365110X59000457), to which we added H by geometry", "before_relaxation": {"space_group": "P2_1/c", "cell": {"a": 8.405, "b": 12.06, "c": 10.63, "beta": 114}, "sites": [["Ca", "4e", 0.16, 0.129, 0.022], ["H", "4e", 0.0565, 0.7186, 0.7778], ["H", "4e", 0.154, 0.7328, 0.0218], ["H", "4e", 0.2016, 0.0012, 0.4505], ["H", "4e", 0.2063, 0.1214, 0.6147], ["H", "4e", 0.2621, 0.113, 0.2819], ["H", "4e", 0.3215, 0.5918, 0.6401], ["H", "4e", 0.3351, 0.6268, 0.8426], ["H", "4e", 0.3404, 0.1774, 0.5594], ["H", "4e", 0.3449, 0.0835, 0.882], ["H", "4e", 0.3817, 0.7485, 0.8033], ["H", "4e", 0.3879, 0.2204, 0.3163], ["H", "4e", 0.4121, 0.5927, 0.134], ["H", "4e", 0.4874, 0.6446, 0.5036], ["B", "4e", 0.024, 0.533, 0.768], ["B", "4e", 0.165, 0.608, 0.427], ["B", "4e", 0.211, 0.578, 0.206], ["O", "4e", 0.01, 0.652, 0.72], ["O", "4e", 0.018, 0.532, 0.361], ["O", "4e", 0.081, 0.01, 0.664], ["O", "4e", 0.088, 0.708, 0.457], ["O", "4e", 0.213, 0.514, 0.863], ["O", "4e", 0.216, 0.166, 0.54], ["O", "4e", 0.248, 0.631, 0.326], ["O", "4e", 0.29, 0.601, 0.123], ["O", "4e", 0.296, 0.56, 0.548], ["O", "4e", 0.356, 0.15, 0.264], ["O", "4e", 0.385, 0.149, 0.943], ["O", "4e", 0.414, 0.669, 0.812]]}}, "values": {"volume_Å3_per_atom": 8.32, "density_g_per_cm3": 1.91, "formation_energy_eV_per_atom": -1.646, "band_gap_eV": 5.47, "least_direct_gap_eV": 5.49, "magnetic_order": "none"}, "notes_on_the_results": {"notes": ["Relaxed CaB₃O₃(OH)₅·4H₂O: space group P2_1/c, 116 atoms in the primitive cell, 8.32 Å³ per atom, 1.91 g/cm³", "Neighbours: Ca has 8 O at 2.36 to 2.54 Å. H1, H3, H4, H6, H8, H10, H11, H12 and H13 have 1 O at 0.97 to 0.98 Å, and face 1 O at 1.75 to 1.91 Å (O–H···O 161 to 177°). H2 and H9 have 1 O at 0.97 Å, and face 1 O at 2.06 to 2.19 Å (O–H···O 162 to 164°). H5 and H7 have 1 O at 0.99 to 1.00 Å, and face 1 O at 1.65 to 1.70 Å (O–H···O 165 to 173°). B1 and B2 have 4 O at 1.46 to 1.49 Å. B3 has 3 O (2 at 1.36 and 1 at 1.39 Å). O1, O4 and O9 have 1 H at 0.97 Å, 1 B at 1.47 to 1.49 Å and 1 Ca at 2.37 to 2.54 Å. O2 has 2 B at 1.46 and 1.47 Å (126° apart) and 2 Ca at 2.49 and 2.54 Å. O3 and O7 have 2 B at 1.36 to 1.49 Å (122° apart). O5 and O8 have 1 H at 0.97 to 0.98 Å and 1 B at 1.39 to 1.48 Å. O6, O10 and O11 have 2 H at 0.97 to 1.00 Å (105 to 107° apart) and 1 Ca at 2.36 to 2.51 Å. O12 has 2 H at 0.98 and 0.99 Å (104° apart). The shortest Ca–Ca distance is 3.99 Å.", "The strongest bonds, judged by their lengths, form separate Ca₂H₂₂B₆O₂₂ and H₂O groups, and the shortest contact between those is H–O at 1.70 Å. Between atoms other than H it is O–O at 2.68 Å.", "DFT ends in this structure both from the starting structure and from a learned potential's guess.", "Formation energy: −1.646 eV per atom, from fcc Ca (space group Fm-3m), H₂ molecules, α-rhombohedral B (space group R-3m) and O₂ molecules.", "Magnetism: no moments survive from a start with parallel spins.", "Band gap (LAK): 5.47 eV, indirect, from the zone-boundary point k = (0.5, 0, 0) to Γ. The least direct gap is 5.49 eV, at Γ. Here k is in the reciprocal axes of the conventional cell."]}, "run_times": {"this_calculation": ["The learned potential PET-MAD, first guess at the structure, which DFT may not use (116 atoms): 77 s on 4 vCPUs (AMD EPYC).", "VASP, LAK single point, 2 runs (116 atoms, 6 k-points, spin-polarised, light settings): 17 to 21 min each on 16 vCPUs (AMD EPYC).", "The learned potential PET-OMat, finite-difference Hessian to precondition DFT's relaxation, 6 runs (116 atoms): 53 to 94 s each on 4 vCPUs (AMD EPYC), summing to 6.4 min.", "VASP, LAK relaxation, 3 runs (116 atoms): from 28 min (6 k-points, 3 steps) to 77 min (6 k-points, 10 steps) on 16 vCPUs (AMD EPYC), summing to 2.4 h.", "VASP, LAK relaxation (116 atoms, 24 k-points, 3 steps): 47 min on 32 vCPUs (AMD EPYC).", "VASP, LAK relaxation, unconverged, 2 runs (116 atoms, 26 steps): 2.7 h (4 k-points) and 3.8 h (6 k-points) on 16 vCPUs.", "VASP, LAK single point with band energies (116 atoms, 12 k-points, bands at 76 k-points): 2.4 h on 16 vCPUs (Intel Xeon).", "Together these used 215 vCPU-hours."]}}